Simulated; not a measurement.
{"film": "amorphous Nb₂O₅", "guest": "Pt", "method": "Plane-wave PAW DFT in our DFT code, at Γ, in fixed periodic cells with one added atom of the guest. Many starts were proposed by a learned potential, and r²SCAN found every structure here, with a cutoff of 330 eV, coarse grids and a held total spin. Energies are single points at those structures, with a free spin and the program's search for lower electronic states, in r²SCAN, r²SCAN+rVV10 and PBEsol at 570 eV, and in HSE06 and DD-PBE0 at 510 eV. (The cutoffs are smooth, and the program's warnings quote their upper ends, 10% higher.) Another method may prefer another site, spin or path than r²SCAN's. DD-PBE0 is PBE0 with 1/ε∞ of exact exchange, here 0.21. A full shell with a wide gap was tested for a magnetic state only in r²SCAN. There is no spin–orbit coupling, and no thermal or zero-point term. A cell's highest filled and lowest empty Kohn–Sham levels are given where they lie at the guest, shifted for its images, which can put them outside the gap.", "cells": "The film is modelled by 6 periodic cells, with no surface, which were chosen from 8 for a low energy and a wide gap. First the learned potential PET-MAD-S 1.6 quenched them from the melt at a median rate of about 60 K/ps, with springs to keep hot anions from pairing. r²SCAN, in an earlier build of our DFT code, then aged each by keeping whichever of over 100 local disturbances lowered it, and r²SCAN+rVV10 relaxed it to zero stress. This record uses 2 of them.", "check_against_measurements": "We found no measured energy of solution or charge level to check these against. Ten ions' bonds in silica, two silicate glasses and As₂Se₃ were a mean of 3.7% from those in X-ray absorption, and mostly too long, which missed our mark of 3%. The measured ions have compensating charges nearby, which these lack, and six are in a glass of another composition.", "known_errors": "Cells scatter by a median 0.14 eV, and in 10 trials another seed's first search moved the stablest energy by a mean of 0.15 eV (each about 6% of a typical one), and at worst by 0.65 eV. In cells four times as large, 9 energies at charge +1 moved by a mean of 0.02 eV (about 1%), 16 at +2 by 0.10 eV (2%), and 10 at higher charges by 0.25 eV (5%), and at worst by 0.53 eV. About a tenth of charged sites have a potential that is centred away from the guest, and can be further off. VASP's r²SCAN, at the same structures, differed from 21 energies of solution by a mean of 0.04 eV (1.5%). A search twice as hard found a site over 0.1 eV lower for 16 of 81 charges, and ended that much higher for 3. Real films have rarer and deeper sites, and other defects, than a few small cells do, and their density may differ.", "film_alone": {"atoms_in_a_cell": {"Nb": 30, "O": 75}, "density_g_per_cm3": 4.68, "r²SCAN_permittivity_at_Γ_as_a_median_of_three_cells": {"static": 28.26, "optical": 4.8}, "gap_at_Γ_eV": {"r²SCAN": 3.12, "r²SCAN+rVV10": 3.12, "PBEsol": 2.72, "HSE06": 4.12, "DD-PBE0": 4.53}}, "definitions": "An energy of solution is that of moving one atom from its own crystal (fcc Pt, relaxed in each semilocal method on a dense mesh), or from the vacuum, to the lowest site found in a cell. Any electrons go to or from the middle of that method's gap. A real contact sets another Fermi level, and each eV higher adds the charge × 1 eV, so a negative energy needn't mean that the metal dissolves. A charge is the whole cell's, and needn't be the guest's oxidation state. Its images are corrected by Kumagai and Oba's scheme. Charges from −1 to +4 were tried. A learned potential relaxed over 100 starts in a cell, in its voids and its bonds, and at each charge r²SCAN relaxed the lowest few and some others. In cell 1 r²SCAN also started from low sites found there for Ru, Fe and Rh. In cell 2 r²SCAN also started from low sites found there for Fe, W and Mo. The guest replaces no atom, so a slow reaction with the film could end lower. A charge has values only if r²SCAN leaves no loose electron, hole or spin in the film in at least half of the cells, though the film's own bonds may take up or give a pair of electrons. A level under 0 or over the gap lies in a band. Two of the film's atoms count as bonded up to 0.33 Å over their covalent radii's sum, unless both are Si, Ge, B or P and they share two or more N, O or C neighbours. A bond is listed as broken or made only if their distance also changes by over 0.5 Å, and a metal's contacts with metals, Si or Ge aren't listed.", "stablest_charge_at_mid-gap": {"r²SCAN": "+2", "r²SCAN+rVV10": "+2", "PBEsol": "+2", "HSE06": "+2", "DD-PBE0": "+2"}, "its_mean_energy_of_solution_eV": {"from_its_crystal": {"r²SCAN": 0.23, "r²SCAN+rVV10": 0.15, "PBEsol": 0.57}, "from_the_free_atom": {"r²SCAN": -5.44, "r²SCAN+rVV10": -5.96, "PBEsol": -5.84, "HSE06": -4.94, "DD-PBE0": -4.95}}, "references'_moments_μB": {"the_free_atom": 2.0}, "mean_charge_levels_over_the_valence_edge_eV": {"r²SCAN": {"+4/+2": 1.15, "+2/0": 2.35}, "r²SCAN+rVV10": {"+4/+2": 1.14, "+2/0": 2.35}, "PBEsol": {"+4/+2": 1.1, "+2/0": 2.05}, "HSE06": {"+4/+2": 1.91, "+2/0": 3.1}, "DD-PBE0": {"+4/+2": 2.06, "+2/0": 3.27}}, "methods_agree_on": {"the_stablest_charge": true, "the_sign_from_its_crystal": true, "the_sign_from_the_free_atom": true}, "by_charge": {"0": {"mean_from_its_crystal_eV": {"r²SCAN": 1.81, "r²SCAN+rVV10": 1.73, "PBEsol": 1.96}, "mean_from_the_free_atom_eV": {"r²SCAN": -3.86, "r²SCAN+rVV10": -4.38, "PBEsol": -4.46, "HSE06": -2.87, "DD-PBE0": -2.94}, "r²SCAN_lowest_sites": {"cell 1": {"from_its_crystal_eV": 2.09, "film's_bonds_changed": "none", "neighbours_Å": "O 1.96, O 1.99", "guest's_Bader_charge_e": 0.15, "cell's_moment_μB": 0, "highest_filled_level": {"over_the_film's_valence_edge_eV": 1.16, "share_on_the_guest": 0.57}, "atoms_within_3.6_Å_of_the_guest_xyz": "O 1.29 -0.12 -1.47; O -1.35 0.24 1.45; Nb 2.54 0.04 0.01; O -1.71 0.40 -2.01; Nb -0.96 2.29 1.45; O -2.28 -1.77 -0.42; Nb 0.02 0.77 -2.84; O -1.86 2.33 -0.24; O 2.28 0.28 1.97; O 0.56 -1.43 2.69; O 0.66 2.35 -2.16; O 2.88 -1.89 -0.12; O 0.18 1.73 2.99; Nb -2.92 -0.96 1.67; Nb -2.16 -1.53 -2.28; O 0.48 3.39 0.86; O 2.89 1.97 -0.52; O -0.52 -1.31 -3.29"}, "cell 2": {"from_its_crystal_eV": 1.53, "film's_bonds_changed": {"broken": {"Nb–O": 6}, "made": {"Nb–O": 7}}, "neighbours_Å": "O 1.99, O 2.05, O 2.41, Nb 2.51", "guest's_Bader_charge_e": 0.28, "cell's_moment_μB": 0, "highest_filled_level": {"over_the_film's_valence_edge_eV": 1.47, "share_on_the_guest": 0.66}, "atoms_within_3.6_Å_of_the_guest_xyz": "O 1.64 -0.11 -1.11; O -1.87 0.03 0.85; O 0.82 1.74 1.45; Nb -2.25 -0.42 -1.03; O 2.07 -1.33 1.38; Nb 0.88 -0.31 -2.71; O -2.09 1.45 -1.63; O 0.20 -0.46 3.00; O -1.14 -0.78 -2.84; O -2.07 -2.36 -0.65; Nb 0.56 -2.26 2.40; O 0.17 -3.37 0.84; O 0.22 1.56 -3.13; O 1.15 3.29 -0.82"}}}, "+1": {"mean_from_its_crystal_eV": {"r²SCAN": 1.43, "r²SCAN+rVV10": 1.35, "PBEsol": 1.79}, "mean_from_the_free_atom_eV": {"r²SCAN": -4.24, "r²SCAN+rVV10": -4.76, "PBEsol": -4.62, "HSE06": -3.49, "DD-PBE0": -3.52}, "r²SCAN_lowest_sites": {"cell 1": {"from_its_crystal_eV": 1.44, "charge_correction_in_that_eV": 0.03, "film's_bonds_changed": {"broken": {"Nb–O": 3}}, "neighbours_Å": "O 2.06, O 2.09, O 2.17, Nb 3.00", "guest's_Bader_charge_e": 0.67, "cell's_moment_μB": 1.0, "guest's_Hirshfeld_moment_μB": 0.69, "highest_filled_level": {"over_the_film's_valence_edge_eV": 1.93, "share_on_the_guest": 0.53}, "atoms_within_3.6_Å_of_the_guest_xyz": "O 0.81 -0.72 -1.75; O -0.90 0.52 1.81; O 0.36 1.87 -1.03; O -1.76 -1.78 0.88; O 1.59 -1.64 1.82; Nb 2.77 -0.18 1.13; O 2.27 1.80 1.11; O 2.70 -1.67 -0.25; O -1.25 -2.58 -1.77; Nb -2.63 -0.61 2.06; O 3.30 0.64 -0.66; Nb 2.36 2.39 -0.87; O -1.49 2.99 1.06; O -3.37 0.76 0.65; O 0.28 -3.53 0.24"}, "cell 2": {"from_its_crystal_eV": 1.42, "charge_correction_in_that_eV": 0.01, "film's_bonds_changed": {"broken": {"Nb–O": 4}, "made": {"Nb–O": 7}}, "neighbours_Å": "O 2.07, O 2.08, O 2.19, O 2.19", "guest's_Bader_charge_e": 0.7, "cell's_moment_μB": 1.0, "guest's_Hirshfeld_moment_μB": 0.58, "highest_filled_level": {"over_the_film's_valence_edge_eV": 2.18, "share_on_the_guest": 0.45}, "atoms_within_3.6_Å_of_the_guest_xyz": "O -2.01 0.49 0.13; O 2.04 -0.04 -0.41; O 0.21 1.46 1.62; O -1.09 -1.33 -1.36; Nb 1.70 1.68 -1.29; O -0.19 2.39 -1.43; Nb -2.12 0.64 -1.87; O 1.04 -2.50 2.05; O -0.84 0.43 -3.33; Nb -0.76 1.67 3.09"}}}, "+2": {"mean_from_its_crystal_eV": {"r²SCAN": 0.23, "r²SCAN+rVV10": 0.15, "PBEsol": 0.57}, "mean_from_the_free_atom_eV": {"r²SCAN": -5.44, "r²SCAN+rVV10": -5.96, "PBEsol": -5.84, "HSE06": -4.94, "DD-PBE0": -4.95}, "r²SCAN_lowest_sites": {"cell 1": {"from_its_crystal_eV": 0.24, "charge_correction_in_that_eV": 0.15, "film's_bonds_changed": {"broken": {"Nb–O": 2}}, "neighbours_Å": "O 1.99, O 2.03, O 2.04, O 2.11", "guest's_Bader_charge_e": 1.01, "cell's_moment_μB": 0, "highest_filled_level": {"over_the_film's_valence_edge_eV": 0.98, "share_on_the_guest": 0.6}, "atoms_within_3.6_Å_of_the_guest_xyz": "O 0.67 1.70 -0.79; O 0.93 -0.79 -1.62; O -0.62 0.64 1.83; O -1.22 -1.52 0.81; O 1.91 -1.57 1.98; Nb -2.27 -0.57 2.20; O -3.05 0.87 0.75; O -0.95 -2.74 -1.68; O 2.54 1.75 1.32; O 2.96 -1.64 -0.08; Nb 3.19 -0.18 1.34; Nb -0.13 2.49 -2.43; O -1.16 3.10 1.23; O 0.57 -3.52 0.47"}, "cell 2": {"from_its_crystal_eV": 0.21, "charge_correction_in_that_eV": 0.1, "film's_bonds_changed": {"broken": {"Nb–O": 4}, "made": {"Nb–O": 7}}, "neighbours_Å": "O 1.97, O 1.98, O 1.99, O 2.08", "guest's_Bader_charge_e": 1.01, "cell's_moment_μB": 0, "highest_filled_level": {"over_the_film's_valence_edge_eV": 0.39, "share_on_the_guest": 0.46}, "atoms_within_3.6_Å_of_the_guest_xyz": "O -1.93 0.40 0.05; O -0.72 -1.34 -1.28; O 0.19 1.34 1.46; O 2.05 -0.03 -0.39; Nb 1.78 1.69 -1.32; O -0.11 2.38 -1.47; Nb -2.04 0.70 -1.97; O 1.14 -2.50 2.00; O -0.76 0.43 -3.40; Nb -0.66 1.68 3.03"}}}, "+3": {"mean_from_its_crystal_eV": {"r²SCAN": 0.84, "r²SCAN+rVV10": 0.77, "PBEsol": 1.19}, "mean_from_the_free_atom_eV": {"r²SCAN": -4.83, "r²SCAN+rVV10": -5.34, "PBEsol": -5.22, "HSE06": -4.42, "DD-PBE0": -4.4}, "r²SCAN_lowest_sites": {"cell 1": {"from_its_crystal_eV": 0.55, "charge_correction_in_that_eV": 0.36, "film's_bonds_changed": {"broken": {"Nb–O": 3}}, "neighbours_Å": "O 1.86, O 2.00, O 2.02, O 2.06", "guest's_Bader_charge_e": 1.28, "cell's_moment_μB": 1.0, "guest's_Hirshfeld_moment_μB": 0.49, "highest_filled_level": {"over_the_film's_valence_edge_eV": 0.59, "share_on_the_guest": 0.44}, "lowest_empty_level": {"over_the_film's_valence_edge_eV": 1.45, "share_on_the_guest": 0.44}, "atoms_within_3.6_Å_of_the_guest_xyz": "O 0.55 -0.71 -1.63; O -0.42 0.57 1.87; O 0.81 1.68 -0.78; O -1.12 -1.54 0.78; O -2.86 0.85 0.80; Nb -2.11 -0.61 2.26; O 2.14 -1.56 1.99; O -0.97 3.01 1.25; O 2.70 1.71 1.28; Nb 0.05 2.48 -2.43; O -0.83 -2.94 -1.73; O 3.14 -1.57 -0.10; O 0.77 -3.47 0.45"}, "cell 2": {"from_its_crystal_eV": 1.12, "charge_correction_in_that_eV": 0.22, "film's_bonds_changed": {"broken": {"Nb–O": 4}, "made": {"Nb–O": 7}}, "neighbours_Å": "O 1.89, O 1.97, O 2.00, O 2.03", "guest's_Bader_charge_e": 1.21, "cell's_moment_μB": 1.0, "guest's_Hirshfeld_moment_μB": 0.42, "highest_filled_level": {"over_the_film's_valence_edge_eV": 0.12, "share_on_the_guest": 0.43}, "lowest_empty_level": {"over_the_film's_valence_edge_eV": 0.89, "share_on_the_guest": 0.38}, "atoms_within_3.6_Å_of_the_guest_xyz": "O -0.75 -1.20 -1.26; O 0.15 1.30 1.47; O -1.94 0.47 0.07; O 1.99 0.05 -0.38; O -0.10 2.42 -1.44; Nb 1.80 1.79 -1.35; Nb -2.07 0.74 -1.96; O 1.12 -2.44 2.03; O -0.79 0.51 -3.39; Nb -0.69 1.71 3.05"}}}, "+4": {"mean_from_its_crystal_eV": {"r²SCAN": 1.05, "r²SCAN+rVV10": 0.99, "PBEsol": 1.1}, "mean_from_the_free_atom_eV": {"r²SCAN": -4.61, "r²SCAN+rVV10": -5.12, "PBEsol": -5.31, "HSE06": -4.64, "DD-PBE0": -4.53}, "r²SCAN_lowest_sites": {"cell 1": {"from_its_crystal_eV": 1.01, "charge_correction_in_that_eV": 0.47, "film's_bonds_changed": {"broken": {"Nb–O": 3}, "made": {"Nb–O": 1}}, "neighbours_Å": "O 1.93, O 1.99, O 2.00, O 2.01, O 2.03, O 2.03", "guest's_Bader_charge_e": 1.64, "cell's_moment_μB": 0, "highest_filled_level": {"over_the_film's_valence_edge_eV": -0.16, "share_on_the_guest": 0.24}, "atoms_within_3.6_Å_of_the_guest_xyz": "O -1.47 1.13 -0.52; O -0.67 -1.76 -0.64; O 0.99 0.53 -1.65; O 0.74 1.74 0.69; O 1.57 -1.20 0.46; O -0.91 -0.65 1.70; Nb 0.11 -2.38 1.22; Nb -1.05 2.88 0.40; Nb 2.45 1.15 1.62; O -1.29 1.81 2.32; Nb 2.87 -0.69 -1.30; O -3.10 -0.78 -0.80; O 3.27 0.69 0.01; Nb 0.29 1.67 -2.99; O 1.61 0.42 3.15; O 1.79 -1.78 -2.51; O -0.35 3.21 -1.56"}, "cell 2": {"from_its_crystal_eV": 1.1, "charge_correction_in_that_eV": 0.62, "film's_bonds_changed": {"broken": {"Nb–O": 1}, "made": {"Nb–O": 3}}, "neighbours_Å": "O 1.92, O 1.99, O 1.99, O 2.02, O 2.04, O 2.10", "guest's_Bader_charge_e": 1.67, "cell's_moment_μB": 0, "highest_filled_level": {"over_the_film's_valence_edge_eV": -0.05, "share_on_the_guest": 0.33}, "atoms_within_3.6_Å_of_the_guest_xyz": "O 0.40 -0.34 1.84; O 0.48 -1.92 -0.09; O 1.99 0.05 -0.10; O -0.11 0.50 -1.96; O -0.69 1.90 0.28; O -2.09 -0.07 -0.05; Nb -1.83 1.64 -1.45; Nb 0.24 -2.44 2.01; O 1.51 2.34 1.55; Nb 2.57 -1.94 -0.41; O -1.60 -2.23 1.73; Nb 2.80 1.85 0.35; Nb -3.01 -0.86 1.53; O -1.87 0.02 2.96"}}}}, "charges_with_no_value": {"−1": "In r²SCAN an electron lies in the film, away from the guest, in most or all of the cells."}, "doubts": ["Some of these results are doubtful; see the notes after them."], "notes_on_the_results": {"doubts": ["At charge 0 in cell 2, the film ends 0.41 eV lower in r²SCAN once the guest is taken out again, and that gain isn't counted.", "At charge +1 in cell 2, the film ends 0.18 eV lower in r²SCAN once the guest is taken out again, and that gain isn't counted.", "At charge +2 in cell 2, the film ends 0.18 eV lower in r²SCAN once the guest is taken out again, and that gain isn't counted.", "At charge +3 in cell 2, the film ends 0.18 eV lower in r²SCAN once the guest is taken out again, and that gain isn't counted."]}, "run_times": ["the guest's starting places, by geometry alone, 2 runs: 5 to 6 s each on 4 vCPUs (AMD EPYC 9755).", "relaxations with a learned potential, and not DFT, 24 runs (106 atoms): 4 to 32 s each on one shared H100.", "relaxations at each charge, in r²SCAN at the searches' cutoff, in our DFT code, 2 runs (106 atoms): 228 to 233 s each on one H100.", "relaxations at each charge, in r²SCAN at the searches' cutoff, in our DFT code, 11 runs (106 atoms): 489 to 1,608 s each on 4 vCPUs (AMD EPYC 9755).", "single points in r²SCAN, then r²SCAN+rVV10, then PBEsol, with the search for lower states, in our DFT code, 12 runs (105 to 106 atoms): 90 to 489 s each on 8 vCPUs (AMD EPYC, AMD EPYC 9755, Intel Xeon).", "single points in HSE06, then DD-PBE0, with the search for lower states, in our DFT code, 2 runs (105 atoms): 14 to 19 s each on one H200.", "relaxations of the film with the guest taken out, in r²SCAN at the searches' cutoff, in our DFT code, 4 runs (105 atoms): 147 to 704 s each on 4 vCPUs (AMD EPYC 9755).", "single points in HSE06, then DD-PBE0, with the search for lower states, in our DFT code, 10 runs (106 atoms): 25 to 40 s each on one H100.", "single points in r²SCAN, with the search for lower states, in our DFT code, 3 runs (105 atoms): 91 to 553 s each on 8 vCPUs (AMD EPYC 9755).", "the free atom in r²SCAN, in our DFT code (1 atoms): 597 s on 8 vCPUs (Intel Xeon).", "the free atom in r²SCAN+rVV10, in our DFT code (1 atoms): 1,055 s on 8 vCPUs (Intel Xeon).", "the free atom in PBEsol, in our DFT code (1 atoms): 42 s on 8 vCPUs (AMD EPYC).", "the free atom in HSE06, in our DFT code (1 atoms): 280 s on 8 vCPUs (Intel Xeon).", "the free atom in DD-PBE0, in our DFT code (1 atoms): 91 s on 8 vCPUs (AMD EPYC 9755).", "the guest's own crystal, relaxed in r²SCAN, in our DFT code (1 atoms): 18 s on 8 vCPUs (Intel Xeon).", "the guest's own crystal, relaxed in r²SCAN+rVV10, in our DFT code (1 atoms): 19 s on 8 vCPUs (Intel Xeon).", "the guest's own crystal, relaxed in PBEsol, in our DFT code (1 atoms): 13 s on 8 vCPUs (Intel Xeon)."]}